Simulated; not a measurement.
{"material": "bilayer HfNI", "family": "bilayers of layered halides, oxides and other crystals", "design": {"layer": "HfNI"}, "joint": "bilayer HfNI", "method": "Two layers in vacuum, at 0 K, with their atoms and lattice relaxed in r²SCAN+rVV10 (PAW, 500 eV, and 700 eV for the lattice). They are also pressed up to 1.2 Å closer and relaxed again, and the lower minimum is kept. Stiffnesses are those between the layers' centres of mass, with each plane of atoms free to move as a whole, and that for shear is the mean of two directions. The parted layers keep the joint's lattice. Where a crystal has two unlike gaps that alternate, only one is calculated. Band gaps are found on a k-mesh, where any spin–orbit shift is r²SCAN's, and any shift to HSE06 is interpolated from a mesh that may be coarser. Energies and forces have no spin–orbit coupling or dipole correction. No other stacking, magnetic order or charge-density wave is sought.", "check_against_measurements": {"summary": "The gap was compared with those of 43 bulk crystals (Crystallography Open Database), 36 of them with halogens outermost. On the 40 that gave a value it was 0.02 Å too wide on average, and 0.11 Å off in a change between two of them, against 1.0 Å for predicting none. Only three had gaps under 2 Å, which came out about 0.16 Å too narrow, and without them the error is 0.09 Å against 0.46. All but one had at most 8 atoms in a layer's cell, as only half of the list does. The comparison leaves out hydroxides, which are unchecked, and five layers with pnictogens outermost that had been compared earlier, one of which was 1.1 Å wider than its bulk crystal. The stiffnesses were compared with 13 crystals' each, nearly all from a bulk crystal's elastic constants or vibrations, which needn't be a bilayer's. A change in the shear stiffness was off by a factor of 2.3, against 2.7 for predicting none, and one in the normal stiffness by a factor of 2.6, which is no better than predicting none. Without that same pnictogen the factors are 1.5 and 1.9. The work of separation is unchecked.", "properties": {"gap between the layers": {"bar": "met", "least_change_taken_as_resolved": "0.35 Å"}}, "failed": {"normal stiffness": "an error in a change of 0.96 in the logarithm, against a bar of 0.25 and 0.88 for predicting no change"}}, "start": "The layers began as they lie in a library's structure of the crystal, in space group 166, which a learned potential had relaxed. Their gap began at 3.90 Å. Once relaxed, they were pressed 1.2 Å closer and relaxed again, which led to the same energy, within 0.002 J/m².", "spins": "The calculation has no spin polarisation, since parallel spins didn't lower the energy of one layer, as it began, by over 5 meV a cell.", "k_mesh": [17, 17], "values": {"normal_stiffness_GPa_per_nm": 51.2, "breathing_mode_per_cm": 17.9, "breathing_mode_share_of_rigid_motion": 1.0, "shear_stiffness_GPa_per_nm": 10.0, "shear_modes_per_cm": [7.9, 7.9], "gap_between_outermost_nuclei_angstrom": 3.582, "nearest_atoms": "I–I", "nearest_distance_angstrom": 4.17, "work_of_separation_J_per_m2": 0.298, "rigid_pull_angstrom_and_J_per_m2": [[-0.359, 0.052], [-0.179, 0.0107], [0.001, 0.0], [0.181, 0.0075], [0.361, 0.0251], [0.541, 0.0474], [0.721, 0.0711], [0.901, 0.0944], [1.081, 0.1161]], "one_layer_as_it_lies_in_the_joint": {"method": "HSE06 plus r²SCAN's spin–orbit shift", "band_gap_eV": 1.42}, "bilayer": {"method": "HSE06 plus r²SCAN's spin–orbit shift", "band_gap_eV": 1.4}}, "structure_before_relaxing": {"lattice_angstrom": [[3.7135, 0.0, 0.0], [-1.8568, 3.216, 0.0], [0.0, 0.0, 32.4]], "symbols": ["Hf", "N", "Hf", "N", "I", "I", "Hf", "N", "Hf", "N", "I", "I"], "positions_angstrom": [[0.0, 0.0, 12.048], [0.0, 0.0, 9.92], [1.857, 1.072, 9.533], [1.857, 1.072, 11.661], [0.0, 2.144, 14.25], [0.0, 2.144, 7.33], [1.857, 1.072, 22.867], [1.857, 1.072, 20.739], [0.0, 2.144, 20.352], [0.0, 2.144, 22.48], [0.0, 0.0, 25.07], [0.0, 0.0, 18.15]], "layer": [0, 0, 0, 0, 0, 0, 1, 1, 1, 1, 1, 1]}, "structure": {"lattice_angstrom": [[3.6874, 0.0, 0.0], [-1.8437, 3.1934, 0.0], [0.0, 0.0, 32.4]], "symbols": ["Hf", "N", "Hf", "N", "I", "I", "Hf", "N", "Hf", "N", "I", "I"], "positions_angstrom": [[0.0, 0.0, 12.214], [0.0, 0.0, 10.084], [1.844, 1.064, 9.684], [1.844, 1.064, 11.814], [0.0, 2.129, 14.409], [0.0, 2.129, 7.49], [1.844, 1.064, 22.715], [1.844, 1.064, 20.585], [0.0, 2.129, 20.185], [0.0, 2.129, 22.315], [0.0, 0.0, 24.909], [0.0, 0.0, 17.99]], "layer": [0, 0, 0, 0, 0, 0, 1, 1, 1, 1, 1, 1]}, "run_times": ["r²SCAN+rVV10 single points (6 atoms): 7 s on 4 vCPUs (AMD EPYC).", "r²SCAN+rVV10 single points (6 atoms): 7 s on 16 vCPUs (AMD EPYC).", "r²SCAN+rVV10 relaxation of the lattice in the DFT code, 2 runs (12 atoms): 53 to 160 s each on 16 vCPUs (AMD EPYC, Intel Xeon).", "r²SCAN+rVV10 relaxation (12 atoms): 11 s on 16 vCPUs (Intel Xeon).", "r²SCAN+rVV10 relaxation, 2 runs (6 atoms): 10 s each on 4 vCPUs (AMD EPYC).", "r²SCAN+rVV10 single points, 7 runs (12 atoms): 51 to 818 s each on 16 vCPUs (AMD EPYC, Intel Xeon).", "r²SCAN+rVV10 band edges, 4 runs (6 to 12 atoms): 6 to 14 s each on 16 vCPUs (AMD EPYC, Intel Xeon).", "r²SCAN spin–orbit band edges, 2 runs (6 to 12 atoms): 22 to 89 s each on 16 vCPUs (AMD EPYC).", "HSE06 band edges, 2 runs (6 to 12 atoms): 16 to 97 s each on 16 vCPUs (AMD EPYC, Intel Xeon)."]}